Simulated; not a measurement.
{"formula": "CoBO3", "space_group": "R-3c", "property": "point defect", "of": {"defect": "B vacancy"}, "method": {"name": "HSE06 supercell at one k-point, with the atoms held where r²SCAN left them after a search in PBEsol, and corrected for its size", "program": "VASP 6.6.1, with our DFT code for the band gap and the permittivities, and pydefect 0.10.1 for the correction"}, "notes": ["VASP then ran HSE06 on six of the defect's structures and on the perfect cell, with the atoms held. Those are the states that were stable in r²SCAN or might become so, and the hybrid hasn't tested any other charge. The valence-band top is the perfect cell's highest level, moved by r²SCAN's step from its k-point to the true top, and the gap of 3.3 eV is HSE06's by our DFT code.", "At a charge of −1 or above, the vacancy's holes can bond the anions around it in many ways. So further starting structures brought those anions together, or moved one towards the empty site. The most promising new structures, if any, were also relaxed in r²SCAN, and count where it finds them clearly lower. A still lower one isn't ruled out.", "HSE06 may make the gap of a non-magnetic compound of Co far too wide, as it does pyrite's by over 1 eV, so levels may lie nearer one edge or both than is given.", "The remaining notes are on the crystal's structure and ground state.", "The gap in r²SCAN is typically 20 to 30% too narrow, by our tests."], "caution": "Some of these results are doubtful; see the notes after them.", "values": {"host_band_gap_eV": 3.27, "stable_charges": [0, -1, -2], "further_charges_may_be_stable": true, "transition_levels": [{"charges": "0/-1", "above_valence_band_eV": 2.23, "below_conduction_band_eV": 1.04}, {"charges": "-1/-2", "above_valence_band_eV": 2.75, "below_conduction_band_eV": 0.52}]}, "structure": {"cell": {"a": 4.448, "c": 13.652}, "sites": [["Co", "6b", 0, 0, 0], ["B", "6a", 0, 0, 0.25], ["O", "18e", 0.3086, 0, 0.25]], "relaxed_in": "r²SCAN", "starting_structure": "a calculated one from the Open Quantum Materials Database"}, "ground_state": {"method": "r²SCAN", "program": "our DFT code", "energy_above_hull_meV_per_atom": 42, "magnetic_order": "none"}, "notes_on_the_results": {"notes": ["Charges from +3 to −3 were calculated, in a supercell of 110 atoms whose images lie 9.5 Å apart. There, at one mean-value k-point, away from Γ, VASP relaxed 36 defect structures with PBEsol, and then, with r²SCAN, the best at each charge that the defect held. A relaxation stops, often at its first step in the second functional, once it is predicted to gain under 4 meV more in the first or 8 meV in the second, and that gain is counted. One that runs out of steps may have up to 50 meV left. The size correction (after Kumagai and Oba) uses a static permittivity of 8.8.", "As the Fermi level rises through the gap, the defect's charge goes from 0 to −1, then −2. (0/−1) lies 2.23 eV above the valence-band top and 1.04 eV below the conduction-band bottom. (−1/−2) lies 2.75 eV above the valence-band top and 0.52 eV below the conduction-band bottom. No positive state was found to be stable in the gap.", "Counting from the valence-band top, the study from r²SCAN's energies, in the same gap, has (+1/0) at 0.43 eV; (0/−1) at 2.32 eV; (−1/−2) at 2.86 eV. Not all of that study's levels are settled.", "At a charge of −2, with one unpaired electron and 45% of the atoms' spin on one O, its 3 nearest O (at first 1.37 Å away) move about 0.1 Å outwards. At a charge of −1, with two unpaired electrons and 70% of the atoms' spin on two O, its 3 nearest O (at first 1.37 Å away) move about 0.1 Å outwards. At a charge of 0, with three unpaired electrons and 78% of the atoms' spin on three O, its 3 nearest O (at first 1.37 Å away) move about 0.1 Å outwards.", "At a charge of 0, HSE06 leaves a force of 1.1 eV/Å, net of any in the perfect cell, on an atom, so that state might gain up to some tenths of an eV by relaxing.", "Each charge's spin was chosen at a k-point that splits degenerate levels, and in PBEsol unless another came close there, so a higher one may be the true one. The host's Co may turn high-spin beside a defect, which wasn't sought, so lower states may have been missed.", "The closed shell at a charge of −3 didn't come out stable, but may be, since in r²SCAN the size correction and the valence-band top's move to HSE06's come to over two thirds of its level's height."], "on_the_method": {"known_error": "This sort of defect wasn't checked systematically, but donors' levels deeper than 0.1 eV were 0.3 eV from measured ones on average, and anion vacancies' 0.5 eV."}}, "run_times": {"this_property": ["Our DFT code, r²SCAN single point (10 atoms, 100 k-points): 5 s on 4 vCPUs (Intel Xeon).", "Our DFT code, HSE06 single point with band energies (10 atoms, 200 k-points, bands at 2 k-points): 50 s on 16 vCPUs (Intel Xeon).", "Our DFT code, r²SCAN single point with band energies (10 atoms, 245 k-points, bands at 4 k-points): 5 s on 4 vCPUs (Intel Xeon).", "Our DFT code, r²SCAN DFPT Γ-point phonons, permittivity and Born charges with their ground state (10 atoms, 320 k-points, further k-points of its own for the field's response): 26 s on 16 vCPUs (Intel Xeon).", "pydefect, finite-size charge corrections, 41 runs: 2 to 4 s each on 4 vCPUs, summing to 1.8 min.", "Its runs, timed or not, include those on the perfect crystal, and the semilocal search for the defect's structures."]}}